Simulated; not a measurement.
{"formula": "NiAl2O4", "space_group": "Cm", "property": "refractive index and optical absorption", "method": {"name": "r²SCAN+U by independent particles, moved to HSE06's gap, without excitons, local fields, phonons or spin–orbit coupling", "program": "dft", "known_error": "We have no test on magnets, and in our tests on 54 other crystals with direct gaps over 1.2 eV, it missed the refractive index measured below the gap by 3% on average."}, "notes": ["In a magnet one shift for all transitions is crude, and those within an ion's own shell, which colour many such crystals, are missing.", "The onsets share the error of HSE06's gap. In our tests on 44 magnetic insulators of 3d metals, HSE06 missed the measured gap, mostly an edge of absorption, by 0.7 eV on average, and was usually too wide.", "The remaining notes are on the crystal's structure and ground state.", "In our tests on oxides of divalent Mn or Ni, the gap in r²SCAN with a U was mostly too narrow, by up to 1.8 eV.", "r²SCAN+U can choose the wrong magnetic order, or give one to a crystal that really has none."], "caution": "The crystal's structure or ground state is in some doubt; see the notes after the results.", "values": {"refractive_index_at_long_wavelengths": 1.79, "electronic_permittivity": 3.2, "refractive_index_at_589_nm": 1.81, "birefringence_at_long_wavelengths": 0.008, "birefringence_at_589_nm": 0.008, "abbe_number": 54, "onset_of_direct_absorption_at_1_per_μm_eV": 4.23, "onset_above_band_gap_eV": 0.0, "onset_of_direct_absorption_at_10_per_μm_eV": 5.91, "direct_absorption_at_589_nm_per_μm": 0, "efficiency_of_an_ideal_solar_cell_0.5_μm_thick_by_direct_absorption_percent": 0.0}, "measured": ["Measured on Ni(AlO2)2 (Fd-3m): refractive index 1.875 (at 589 nm)."], "structure": {"cell": {"a": 9.872, "b": 5.723, "c": 18.761, "beta": 99.86}, "sites": [["Ni", "2a", 0, 0, 0], ["Ni", "2a", 0.037, 0, 0.5935], ["Ni", "2a", 0.1226, 0, 0.8747], ["Ni", "2a", 0.247, 0, 0.7502], ["Ni", "2a", 0.5059, 0, 0.499], ["Ni", "2a", 0.6315, 0, 0.3749], ["Ni", "2a", 0.7541, 0, 0.2495], ["Ni", "2a", 0.877, 0, 0.1247], ["Al", "2a", 0.227, 0, 0.158], ["Al", "2a", 0.281, 0, 0.3403], ["Al", "2a", 0.3783, 0, 0.6217], ["Al", "2a", 0.4729, 0, 0.908], ["Al", "2a", 0.5268, 0, 0.0917], ["Al", "2a", 0.7256, 0, 0.6546], ["Al", "2a", 0.7729, 0, 0.8435], ["Al", "2a", 0.9817, 0, 0.4083], ["Al", "4b", 0.0041, 0.2502, 0.2497], ["Al", "4b", 0.2498, 0.25, 0.0002], ["Al", "4b", 0.2581, 0.2484, 0.4988], ["Al", "4b", 0.4981, 0.2521, 0.7507], ["O", "2a", 0.0518, 0, 0.6993], ["O", "2a", 0.0646, 0, 0.1916], ["O", "2a", 0.1951, 0, 0.0592], ["O", "2a", 0.2116, 0, 0.5567], ["O", "2a", 0.3126, 0, 0.4371], ["O", "2a", 0.3104, 0, 0.9416], ["O", "2a", 0.4439, 0, 0.3068], ["O", "2a", 0.4429, 0, 0.8087], ["O", "2a", 0.5551, 0, 0.6877], ["O", "2a", 0.5589, 0, 0.1897], ["O", "2a", 0.6888, 0, 0.0575], ["O", "2a", 0.7004, 0, 0.5579], ["O", "2a", 0.8047, 0, 0.9413], ["O", "2a", 0.8207, 0, 0.4432], ["O", "2a", 0.9315, 0, 0.8082], ["O", "2a", 0.9493, 0, 0.3093], ["O", "4b", 0.0736, 0.2527, 0.9411], ["O", "4b", 0.0819, 0.2468, 0.4413], ["O", "4b", 0.18, 0.2477, 0.3075], ["O", "4b", 0.1738, 0.2549, 0.8088], ["O", "4b", 0.3235, 0.239, 0.6862], ["O", "4b", 0.3279, 0.247, 0.191], ["O", "4b", 0.4256, 0.2302, 0.5613], ["O", "4b", 0.426, 0.2467, 0.058]], "relaxed_in": "r²SCAN+U (U = 2.4 eV on Ni)", "starting_structure": "a calculated one from the Materials Project"}, "ground_state": {"method": "r²SCAN+U", "program": "dft", "energy_above_hull_meV_per_atom": 26, "magnetic_order": "antiferromagnetic"}, "notes_on_the_results": {"notes": ["Every transition is moved up by 1.16 eV, which makes the least direct gap 4.23 eV, as in HSE06. That is also its band gap.", "The transition across r²SCAN+U's least direct gap is weak: its Kane energy 2|p|²/m is 0.06 eV, as a mean over polarisations. No transition at that point up to 3.0 eV higher has a mean Kane energy of 1 eV.", "Some polarisation reaches 1 per μm at 4.23 eV, and each has done so by 4.97 eV. But they don't all reach it at once until 5.12 eV.", "Up to 11 eV, the mean ε₂, smoothed by 0.1 eV, has peaks of 0.87 at 6.1 eV and 2.1 at 7.9 eV.", "The remaining notes are on the crystal's structure and ground state.", "The crystal lies 26 meV per atom above another structure of this formula, one from OQMD in space group P4_122."]}, "run_times": {"this_property": ["HSE06 single point with band energies (112 atoms, 6 k-points, bands at 1 k-point, spin-polarised): 3.8 min on 32 vCPUs (AMD EPYC).", "r²SCAN+U single point with independent-particle optics (112 atoms, 49 k-points, 723 bands, k·p interpolation between the k-points, spin-polarised): 7.8 min on 32 vCPUs (AMD EPYC).", "r²SCAN+U single point with independent-particle optics (112 atoms, 49 k-points, 1 k-point for the optics, 233 empty bands, spin-polarised): 51 min on 16 vCPUs (AMD EPYC).", "Together these used 20 vCPU-hours."]}}